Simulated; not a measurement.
{"layers_of": "Cp", "formula": "C5H5", "series": "Only the coverage changes.", "abbreviations": {"Cp": "cyclopentadienyl, C5H5"}, "face": "Mo(321)", "about": "Part of a network of reactions for the thermal atomic layer deposition of Mo on itself. The slab was cut from the crystal at rev-vdW-DF2's lattice (a = 3.149 Å), and is 8.2 Å thick, with its lowest 45% of atoms held. It has narrow (110) terraces, between close-packed steps. In rev-vdW-DF2's tests of this slab with Cl, CO and an adatom, a finer k-mesh than the energies' moved an energy of adsorption by up to 0.02 eV (0.9%), a wider cell (where the site was the same) by 0.010 eV (0.5%), and more held layers by 0.007 eV (0.4%), where the percentages are of those energies' mean size.", "method": "Plane-wave PAW DFT in our DFT code. rev-vdW-DF2 made the structures and vibrations, from starts that learned potentials proposed, and r²SCAN+rVV10, optB88-vdW and RPBE are single points on those structures. optB88-vdW is close kin to rev-vdW-DF2, so their agreement shows little. RPBE has no dispersion, so it binds large fragments too weakly, to the slab and to each other. A star marks what is adsorbed. Energies are electronic, with no zero-point energy unless they say so. PET-MAD ran with D3 dispersion. The slab is Mo99, with its lowest 45 atoms held, in a cell of 1.67 nm² by 27.5 Å, with a dipole correction. Its k-mesh is 2×2 shifted for structures and 2×2 shifted for energies, which are extrapolated from a Gaussian smearing of 0.2 eV. Each energy had a search for lower electronic states. rev-vdW-DF2's also tested for a magnet, and the other methods have spin only where it found one. Each layer is the lowest that was found with every copy whole and touching the slab, and with no atom of the slab over about 1.8 Å from its site. It has to repeat with the cell, so an order that doesn't fit is missed. Copies may not come within bonding distance, of about 1.25 single bonds, except by metal, Si or B atoms, or as bare P. Nothing here tests a layer against breaking up, or against a compound of the film. The cell holds only a few copies, and some counts can't pack evenly in it. So where the binding jumps, and by how much, depends on the cell as well as on the ligand. ", "known_errors": ["Against 9 binding energies of H, O and small molecules on Ru, Rh and Ir, derived from measurements, the mean absolute error was 0.33 eV (29% of the mean size) in rev-vdW-DF2, 0.49 (43%) in r²SCAN+rVV10, 0.33 (29%) in optB88-vdW and 0.29 (25%) in RPBE. In rev-vdW-DF2, all of them were too strong. RPBE's error is mostly that of NH₃ and two alkanes, which it binds too weakly or not at all. In rev-vdW-DF2, 7 differences between them of over 0.2 eV (0.61 on average) were 25% off, and 100% had the right sign. So rev-vdW-DF2 missed our pass mark (0.2 eV and 25%, with differences under 50% off and 85% right in sign). Trends between faces are barely tested. No measured case had a halogen, a precursor or a large ligand, or was on Mo or a compound.", "Against the 7 densest layers seen in vacuum on Ru and Rh, the mean absolute error was 0.10 of a layer (17% of the mean size) in rev-vdW-DF2, 0.14 (23%) in r²SCAN+rVV10, 0.10 (17%) in optB88-vdW and 0.08 (14%) in RPBE. Ours end where one more molecule binds by under 30 kT, partly at assumed temperatures, and Cl's and Br's were 56% and 31% too dense in rev-vdW-DF2, though slow sticking may limit the measured ones. Against 2 measured falls of binding with coverage on Ru, the mean absolute error was 0.18 eV (41% of the mean size) in rev-vdW-DF2, 0.15 (34%) in r²SCAN+rVV10, 0.18 (40%) in optB88-vdW and 0.07 (16%) in RPBE. So rev-vdW-DF2 met our pass mark (20% in the layers, and 0.2 eV and 50% in the falls). No measured case was of a large ligand, or on Mo or a compound.", "For 42 random fragments and faces, a search twice as long from another seed differed by 0.010 eV a copy on average over 216 counts (4% of their mean change with coverage), and 0.24 at worst, where no atom of the slab had moved by over 0.8 Å. Where one had, it was 0.037 eV a copy on average over 69 counts (11% of their mean change with coverage), and 0.23 at worst.", "In 54 random cases with no spin in the narrower cells, VASP's r²SCAN+rVV10 gave the changes in a copy's mean energy with coverage within 0.011 eV of this program's on average (2.4% of their mean size), and 0.05 eV at worst."], "search": "At each count the learned potential PET-MAD began 64 to 112 relaxations, of ordered and random arrangements and of changes to the lowest. Another learned potential also ranked the lowest, with short anneals. DFT relaxed up to 5 of each count, and a lower one may exist.", "reaction": "5 CH4(g) → (Cp)* + 7.5 H2(g)", "how_to_read": "A further copy's energy is the mean for those added since the row before. Structures have z from the clean slab's highest atom, and leave out H. Distances between copies leave out H.", "clean_face_in_rev-vdW-DF2": {"sides_Å": [[13.63, 0.0], [-6.0, 12.24]], "repeats_of_its_smallest_cell": 9, "work_function_eV": 4.46, "highest_atoms_Å": "Mo -0.88 3.43 -2.32; Mo 1.48 4.79 -2.32; Mo -2.70 10.23 -2.32; Mo 3.84 6.15 -2.32; Mo -0.34 11.59 -2.32; Mo 6.21 7.51 -2.32; Mo 8.02 0.71 -2.32; Mo 8.57 8.87 -2.32; Mo 10.39 2.07 -2.32; Mo 10.74 5.07 -1.45; Mo -0.53 6.43 -1.45; Mo -4.72 11.87 -1.45; Mo 1.83 7.79 -1.45; Mo 3.65 0.98 -1.45; Mo 4.19 9.15 -1.45; Mo 6.01 2.35 -1.45; Mo 6.55 10.51 -1.45; Mo 8.37 3.70 -1.45; Mo 12.88 1.24 -0.74; Mo 1.61 2.60 -0.74; Mo -2.57 8.04 -0.74; Mo 3.98 3.96 -0.74; Mo -0.21 9.40 -0.74; Mo 6.34 5.32 -0.74; Mo 2.16 10.76 -0.74; Mo 8.70 6.68 -0.74; Mo 4.52 12.12 -0.74; Mo -0.36 4.25 0.00; Mo 2.00 5.61 0.00; Mo -2.18 11.05 0.00; Mo 4.36 6.97 0.00; Mo 6.18 0.16 0.00; Mo 6.73 8.33 0.00; Mo 8.55 1.52 0.00; Mo -4.54 9.69 0.00; Mo 10.91 2.89 0.00"}, "layers": [{"copies": 1, "per_nm²": 0.6, "each_further_copy_eV": {"rev-vdW-DF2": 3.09, "r²SCAN+rVV10": 3.53, "optB88-vdW": 3.16, "RPBE": 4.65, "range": "1.56 eV, 43% of their mean size (0.44 eV without RPBE)", "signs": "agree"}, "in_rev-vdW-DF2": {"copies_by_their_bonds": {"C to 1 Mo (×4); C to 2 Mo": 1}, "bonds_to_the_slab_Å": {"C–Mo": "2.29 to 2.52"}, "mean_bader_charge_e": -0.5, "work_function_eV": 4.13, "largest_move_of_a_slab_atom_Å": 0.23, "structure_Å": "C 1.71 7.02 2.05; C 0.79 5.95 2.26; C 1.53 4.74 2.41; C 2.91 5.04 2.29; C 3.04 6.45 2.05"}}, {"copies": 2, "per_nm²": 1.2, "each_further_copy_eV": {"rev-vdW-DF2": 3.45, "r²SCAN+rVV10": 3.91, "optB88-vdW": 3.58, "RPBE": 5.21, "range": "1.76 eV, 44% of their mean size (0.46 eV without RPBE)", "signs": "agree"}, "mean_of_all_copies_eV": {"rev-vdW-DF2": 3.27, "r²SCAN+rVV10": 3.72, "optB88-vdW": 3.37, "RPBE": 4.93}, "in_rev-vdW-DF2": {"copies_by_their_bonds": {"C to 1 Mo (×4); C to 2 Mo": 1, "C to 1 Mo; C to 2 Mo (×4)": 1}, "bonds_to_the_slab_Å": {"C–Mo": "2.22 to 2.53"}, "to_the_nearest_other_copy_Å": "4.71", "mean_bader_charge_e": -0.77, "work_function_eV": 3.86, "largest_move_of_a_slab_atom_Å": 0.24, "structure_Å": "C 7.88 10.08 2.27; C 8.84 11.10 2.07; C 10.15 10.48 2.05; C 9.97 9.07 2.29; C 8.57 8.83 2.41; C 3.32 11.19 1.37; C 1.84 11.27 1.57; C 1.55 12.68 2.00; C 2.82 13.36 2.20; C 3.88 12.50 1.73"}}, {"copies": 3, "per_nm²": 1.8, "each_further_copy_eV": {"rev-vdW-DF2": 3.46, "r²SCAN+rVV10": 3.93, "optB88-vdW": 3.59, "RPBE": 5.26, "range": "1.80 eV, 44% of their mean size (0.47 eV without RPBE)", "signs": "agree"}, "mean_of_all_copies_eV": {"rev-vdW-DF2": 3.33, "r²SCAN+rVV10": 3.79, "optB88-vdW": 3.44, "RPBE": 5.04}, "in_rev-vdW-DF2": {"copies_by_their_bonds": {"C to 1 Mo; C to 2 Mo (×4)": 2, "C to 1 Mo (×4); C to 2 Mo": 1}, "bonds_to_the_slab_Å": {"C–Mo": "2.22 to 2.54"}, "to_the_nearest_other_copy_Å": "4.24 to 4.71", "mean_bader_charge_e": -0.88, "work_function_eV": 3.62, "largest_move_of_a_slab_atom_Å": 0.23, "structure_Å": "C 7.33 1.94 2.25; C 8.02 0.70 2.41; C 9.42 0.94 2.29; C 9.60 2.35 2.04; C 8.29 2.97 2.04; C 9.86 7.10 1.36; C 8.37 7.18 1.56; C 8.09 8.60 1.97; C 9.36 9.28 2.18; C 10.42 8.42 1.73; C 2.78 3.04 1.37; C 1.29 3.11 1.58; C 1.00 4.52 2.00; C 2.27 5.22 2.20; C 3.33 4.36 1.73"}}, {"copies": 4, "per_nm²": 2.4, "each_further_copy_eV": {"rev-vdW-DF2": 3.56, "r²SCAN+rVV10": 4.03, "optB88-vdW": 3.57, "RPBE": 5.24, "range": "1.68 eV, 41% of their mean size (0.47 eV without RPBE)", "signs": "agree"}, "mean_of_all_copies_eV": {"rev-vdW-DF2": 3.39, "r²SCAN+rVV10": 3.85, "optB88-vdW": 3.47, "RPBE": 5.09}, "in_rev-vdW-DF2": {"copies_by_their_bonds": {"C to 1 Mo; C to 2 Mo (×4)": 2, "C to 1 Mo (×4); C to 2 Mo": 2}, "bonds_to_the_slab_Å": {"C–Mo": "2.21 to 2.58"}, "to_the_nearest_other_copy_Å": "3.41 to 4.35", "mean_bader_charge_e": -0.81, "work_function_eV": 3.46, "largest_move_of_a_slab_atom_Å": 0.27, "structure_Å": "C 11.76 0.27 1.34; C 10.28 0.34 1.57; C 9.99 1.75 2.00; C 11.26 2.44 2.19; C 12.31 1.59 1.69; C 9.85 7.09 1.37; C 8.37 7.16 1.58; C 8.07 8.57 2.01; C 9.34 9.26 2.20; C 10.40 8.41 1.73; C 5.10 1.35 1.99; C 4.75 -0.04 2.11; C 5.94 -0.76 2.47; C 7.01 0.17 2.53; C 6.49 1.48 2.24; C 3.04 6.51 2.05; C 1.71 7.07 2.04; C 0.79 6.01 2.27; C 1.53 4.80 2.45; C 2.92 5.10 2.33"}}, {"copies": 5, "per_nm²": 3.0, "each_further_copy_eV": {"rev-vdW-DF2": 4.26, "r²SCAN+rVV10": 4.69, "optB88-vdW": 4.21, "RPBE": 6.36, "range": "2.15 eV, 44% of their mean size (0.48 eV without RPBE)", "signs": "agree"}, "mean_of_all_copies_eV": {"rev-vdW-DF2": 3.56, "r²SCAN+rVV10": 4.02, "optB88-vdW": 3.62, "RPBE": 5.34}, "in_rev-vdW-DF2": {"copies_by_their_bonds": {"C to 1 Mo (×4); C to 2 Mo": 3, "C to 1 Mo; C to 2 Mo (×4)": 1, "C to 1 Mo (×4); C to 2 Mo; H to 1 Mo": 1}, "bonds_to_the_slab_Å": {"C–Mo": "2.25 to 2.62", "H–Mo": "2.15"}, "to_the_nearest_other_copy_Å": "3.05 to 3.34", "mean_bader_charge_e": -0.67, "work_function_eV": 3.43, "largest_move_of_a_slab_atom_Å": 0.36, "structure_Å": "C 3.32 6.99 2.44; C 4.03 8.19 2.19; C 5.43 7.85 2.07; C 5.56 6.43 2.27; C 4.25 5.91 2.48; C 9.84 -0.08 1.56; C 11.00 -0.88 1.32; C 12.13 -0.01 1.20; C 11.75 1.35 1.60; C 10.25 1.34 1.82; C -3.20 10.28 2.05; C -4.44 10.97 2.28; C -5.43 9.99 2.54; C -4.82 8.70 2.50; C -3.43 8.87 2.21; C -1.41 4.26 2.36; C -0.06 3.80 2.48; C 0.81 4.89 2.21; C 0.00 6.04 1.91; C -1.36 5.63 1.97; C 4.70 1.00 2.15; C 5.55 2.07 1.75; C 6.91 1.70 2.03; C 6.87 0.41 2.67; C 5.53 -0.01 2.73"}}, {"copies": 6, "per_nm²": 3.6, "each_further_copy_eV": {"rev-vdW-DF2": 5.29, "r²SCAN+rVV10": 5.9, "optB88-vdW": 5.55, "RPBE": 8.31, "range": "3.02 eV, 48% of their mean size (0.61 eV without RPBE)", "signs": "agree"}, "mean_of_all_copies_eV": {"rev-vdW-DF2": 3.85, "r²SCAN+rVV10": 4.33, "optB88-vdW": 3.94, "RPBE": 5.84}, "in_rev-vdW-DF2": {"copies_by_their_bonds": {"C to 1 Mo (×4); C to 2 Mo": 3, "C to 1 Mo (×3); C to 2 Mo; C to 3 Mo": 1, "C to 1 Mo (×2); C to 3 Mo (×2); H to 1 Mo (×2)": 1, "C to 1 Mo (×2); C to 2 Mo (×2); C to 3 Mo; H to 1 Mo (×2)": 1}, "bonds_to_the_slab_Å": {"C–Mo": "2.18 to 2.65", "H–Mo": "1.89 to 2.10"}, "to_the_nearest_other_copy_Å": "3.17 to 3.22", "mean_bader_charge_e": -0.84, "work_function_eV": 3.37, "largest_move_of_a_slab_atom_Å": 0.34, "structure_Å": "C 9.60 -0.25 1.71; C 11.00 -0.46 1.40; C 11.65 0.85 1.45; C 10.71 1.80 2.09; C 9.41 1.10 2.21; C 4.10 3.14 1.60; C 5.11 2.44 2.28; C 5.12 1.08 1.92; C 3.99 0.85 0.99; C 3.30 2.20 0.78; C 0.55 5.66 1.94; C 0.88 4.33 2.39; C -0.34 3.68 2.68; C -1.41 4.61 2.51; C -0.87 5.83 2.03; C 2.99 7.91 2.15; C 4.04 8.78 1.81; C 5.28 8.10 2.03; C 4.96 6.79 2.54; C 3.55 6.68 2.60; C -4.95 8.94 2.65; C -3.57 8.97 2.36; C -3.21 10.34 2.12; C -4.40 11.14 2.28; C -5.46 10.27 2.58; C 7.09 4.73 1.28; C 7.81 5.99 1.39; C 9.23 5.81 1.16; C 9.40 4.41 0.69; C 8.06 3.73 0.80"}}, {"copies": 7, "per_nm²": 4.2, "each_further_copy_eV": {"rev-vdW-DF2": 5.79, "r²SCAN+rVV10": 6.42, "optB88-vdW": 6.11, "RPBE": 8.71, "range": "2.92 eV, 43% of their mean size (0.63 eV without RPBE)", "signs": "agree"}, "mean_of_all_copies_eV": {"rev-vdW-DF2": 4.13, "r²SCAN+rVV10": 4.63, "optB88-vdW": 4.25, "RPBE": 6.25}, "in_rev-vdW-DF2": {"copies_by_their_bonds": {"C to 1 Mo (×5)": 2, "C to 1 Mo; C to 2 Mo (×4)": 1, "C to 1 Mo (×2); C to 2 Mo (×2); C to 3 Mo; H to 1 Mo": 1, "C to 1 Mo (×2); C to 3 Mo (×2); H to 1 Mo (×2)": 1, "C to 1 Mo (×2); C to 2 Mo (×2); C to 4 Mo; H to 1 Mo (×2)": 1, "C to 1 Mo (×2); C to 2 Mo (×3)": 1}, "bonds_to_the_slab_Å": {"C–Mo": "2.12 to 2.69", "H–Mo": "1.95 to 2.10"}, "to_the_nearest_other_copy_Å": "2.88 to 3.02", "mean_bader_charge_e": -0.99, "work_function_eV": 3.35, "largest_move_of_a_slab_atom_Å": 0.42, "structure_Å": "C 10.95 -0.76 1.43; C 12.16 0.00 1.25; C 11.91 1.39 1.63; C 10.44 1.50 1.92; C 9.89 0.14 1.74; C -1.20 10.08 2.49; C -2.54 9.64 2.49; C -3.40 10.78 2.46; C -2.57 11.94 2.46; C -1.20 11.50 2.47; C -1.86 6.65 0.88; C -1.21 5.62 1.70; C -2.09 4.45 1.79; C -3.33 4.76 1.06; C -3.26 6.17 0.59; C 6.16 7.13 2.45; C 5.93 8.52 2.63; C 7.15 9.22 2.53; C 8.17 8.25 2.30; C 7.56 6.96 2.27; C 1.30 8.92 0.66; C 2.01 7.60 0.96; C 3.04 7.92 1.96; C 2.90 9.27 2.33; C 1.94 9.91 1.55; C 7.85 2.82 1.73; C 7.12 3.60 0.72; C 5.70 3.08 0.72; C 5.67 1.86 1.59; C 7.06 1.62 2.02; C 0.66 3.45 2.13; C 1.34 2.32 1.54; C 2.72 2.71 1.23; C 2.90 4.13 1.63; C 1.55 4.59 2.04"}}, {"copies": 8, "per_nm²": 4.8, "each_further_copy_eV": {"rev-vdW-DF2": 7.43, "r²SCAN+rVV10": 8.27, "optB88-vdW": 7.19, "RPBE": 8.65, "range": "1.46 eV, 19% of their mean size (1.08 eV without RPBE)", "signs": "agree"}, "mean_of_all_copies_eV": {"rev-vdW-DF2": 4.54, "r²SCAN+rVV10": 5.08, "optB88-vdW": 4.62, "RPBE": 6.55}, "in_rev-vdW-DF2": {"copies_by_their_bonds": {"C to 1 Mo; C to 2 Mo (×4)": 2, "C to 1 Mo; C to 2 Mo; H to 1 Mo": 1, "C to 1 Mo (×2); C to 2 Mo (×3); H to 1 Mo (×2)": 1, "C to 2 Mo (×2); H to 1 Mo (×2)": 1, "C to 2 Mo; H to 1 Mo": 1, "C to 1 Mo; C to 2 Mo (×3); C to 3 Mo; H to 1 Mo": 1, "C to 1 Mo (×4); C to 2 Mo": 1}, "bonds_to_the_slab_Å": {"C–Mo": "2.14 to 2.60", "H–Mo": "1.95 to 2.15"}, "to_the_nearest_other_copy_Å": "2.87 to 3.04", "mean_bader_charge_e": -0.84, "work_function_eV": 3.73, "largest_move_of_a_slab_atom_Å": 0.28, "structure_Å": "C 3.42 8.38 2.07; C 2.91 7.02 2.05; C 3.24 6.48 3.38; C 3.92 7.45 4.09; C 4.02 8.63 3.30; C -3.20 8.38 1.76; C -2.14 7.46 1.47; C -0.94 8.22 1.26; C -1.20 9.62 1.63; C -2.66 9.73 1.94; C 6.74 4.52 1.31; C 5.68 5.39 1.69; C 6.19 6.76 1.86; C 7.66 6.70 1.54; C 7.90 5.32 1.06; C 4.52 0.35 1.95; C 3.14 0.43 1.48; C 3.03 1.65 0.65; C 4.35 2.34 0.69; C 5.23 1.58 1.60; C 1.79 11.17 1.71; C 1.85 12.63 1.96; C 1.47 12.82 3.34; C 1.16 11.58 3.89; C 1.37 10.57 2.93; C 1.23 3.34 3.05; C 0.63 3.53 4.27; C 0.17 4.89 4.35; C 0.53 5.54 3.20; C 1.17 4.58 2.26; C 7.66 11.82 0.90; C 6.20 11.50 0.62; C 6.02 10.10 1.09; C 7.22 9.69 1.84; C 8.15 10.82 1.85; C 10.52 4.13 2.23; C 11.89 3.74 2.13; C 11.97 2.33 2.36; C 10.66 1.85 2.54; C 9.75 2.95 2.42"}}, {"copies": 9, "per_nm²": 5.4, "each_further_copy_eV": {"rev-vdW-DF2": 9.01, "r²SCAN+rVV10": 9.77, "optB88-vdW": 8.61, "RPBE": 10.69, "range": "2.08 eV, 22% of their mean size (1.16 eV without RPBE)", "signs": "agree"}, "mean_of_all_copies_eV": {"rev-vdW-DF2": 5.04, "r²SCAN+rVV10": 5.61, "optB88-vdW": 5.06, "RPBE": 7.01}, "in_rev-vdW-DF2": {"copies_by_their_bonds": {"C to 1 Mo (×2); C to 3 Mo (×2); H to 1 Mo (×2)": 2, "C to 2 Mo; H to 1 Mo": 2, "C to 1 Mo (×2)": 1, "C to 1 Mo (×2); C to 2 Mo (×3)": 1, "C to 2 Mo (×2); H to 1 Mo (×2)": 1, "C to 1 Mo": 1, "C to 1 Mo; C to 3 Mo (×2); H to 1 Mo; H to 2 Mo": 1}, "bonds_to_the_slab_Å": {"C–Mo": "2.24 to 2.62", "H–Mo": "1.96 to 2.17"}, "to_the_nearest_other_copy_Å": "2.87 to 3.21", "mean_bader_charge_e": -0.74, "work_function_eV": 4.08, "largest_move_of_a_slab_atom_Å": 0.32, "structure_Å": "C 4.40 11.34 1.46; C 3.74 10.25 0.73; C 4.62 9.02 0.98; C 5.76 9.50 1.80; C 5.57 10.86 2.06; C -5.03 10.50 3.41; C -4.22 9.86 2.46; C -3.04 10.70 2.24; C -3.21 11.83 3.12; C -4.42 11.71 3.80; C 1.62 5.78 4.11; C 2.52 5.28 3.20; C 2.91 6.34 2.26; C 2.21 7.53 2.77; C 1.41 7.18 3.84; C -2.00 7.60 1.52; C -1.98 6.40 2.24; C -0.86 5.63 1.93; C -0.06 6.35 0.93; C -0.80 7.67 0.67; C -0.97 1.36 1.46; C -0.70 2.76 1.81; C 0.77 2.95 1.63; C 1.36 1.66 1.29; C 0.28 0.70 1.13; C 6.24 6.59 1.78; C 6.05 6.83 3.18; C 7.30 7.05 3.78; C 8.30 6.91 2.82; C 7.71 6.65 1.54; C 0.87 12.73 3.47; C 1.76 12.03 4.24; C 1.67 10.64 3.90; C 0.70 10.48 2.93; C 0.19 11.80 2.56; C 4.28 3.14 1.52; C 5.29 3.76 2.32; C 6.53 3.36 1.93; C 6.45 2.33 0.88; C 4.94 2.18 0.63; C 9.79 3.79 2.62; C 10.39 3.90 3.85; C 10.69 2.58 4.35; C 10.29 1.67 3.41; C 9.72 2.36 2.24"}}], "denser_layers": "The search stopped once further copies bound over 3.5 eV more weakly than a lone one on PET-MAD. Beyond 7 in the cell further copies bind over 3.5 eV more weakly than a lone one in rev-vdW-DF2, so those rows are forced packings. A real layer may saturate well before that.", "run_times": ["a search for a fragment's layers with the learned potential PET-MAD (189 atoms): 6,942 s on 16 vCPUs (AMD EPYC).", "anneals by molecular dynamics, and relaxations with a learned potential, and not DFT, 9 runs (109 to 189 atoms): 81 to 147 s each on one shared H100.", "relaxations with a learned potential, and not DFT, 9 runs (109 to 189 atoms): 2 to 4 s each on one shared H100.", "rev-vdW-DF2 relaxation of a slab in our DFT code, 39 runs (99 to 189 atoms): 82 to 945 s each on 16 vCPUs (AMD EPYC, Intel Xeon).", "rev-vdW-DF2 single point on a slab in our DFT code, with a search for lower electronic states, 11 runs (99 to 189 atoms): 55 to 1,170 s each on 16 vCPUs (AMD EPYC).", "r²SCAN+rVV10 single point on a slab in our DFT code, with a search for lower electronic states, 10 runs (99 to 189 atoms): 239 to 445 s each on 16 vCPUs (AMD EPYC, Intel Xeon).", "optB88-vdW single point on a slab in our DFT code, with a search for lower electronic states, 10 runs (99 to 189 atoms): 71 to 162 s each on 16 vCPUs (AMD EPYC).", "RPBE single point on a slab in our DFT code, with a search for lower electronic states, 10 runs (99 to 189 atoms): 40 to 107 s each on 16 vCPUs (AMD EPYC)."]}